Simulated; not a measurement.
{"formula": "V2O3", "space_group": "C2/c", "property": "band gap", "method": {"name": "HSE06, without phonons or spin–orbit coupling", "program": "dft", "known_error": "In our tests on seven magnetic oxides of Ti or V, HSE06's gap was 0.9 to 2.2 eV wider than the measured one."}, "notes": ["Whether the gap is direct is judged in the zone of the magnetic cell, which is twice as large as the crystal's primitive cell and folds its bands.", "HSE06 can hold up moments and open a false gap in a compound that is really a metal, as many with one d electron or a mixed valence are.", "The remaining notes are on the crystal's structure and ground state.", "r²SCAN+U can choose the wrong magnetic order, or give one to a crystal that really has none.", "With a U, an order of the d orbitals can distort a crystal far more than it really does."], "caution": "The crystal's structure or ground state is in some doubt; see the notes after the results.", "structure": {"cell": {"a": 8.631, "b": 5.074, "c": 5.545, "beta": 123.34}, "sites": [["V", "8f", 0.0955, 0.2469, 0.0482], ["O", "4e", 0, 0.0696, 0.25], ["O", "8f", 0.1527, 0.4, 0.7579]], "relaxed_in": "r²SCAN+U (U = 1 eV on V)", "starting_structure": "a measured one from the Crystallography Open Database"}, "values": {"band_gap_eV": 2.12, "gap_type": "indirect", "least_direct_gap_eV": 2.21, "sizes_of_the_largest_moments_within_atomic_spheres_μB": {"V": 1.48}}, "measured": ["The measured band gap is 0.6 eV, at an unstated temperature, taken here to be of the form with space group C2/c (quoted by Kuklin et al., Molecules, 2022).", "The measured optical gap is about 0.5 eV, at 100 K, by reflectance and ellipsometry, on a polycrystalline film, taken here to be of the form with space group C2/c (Qazilbash et al., arXiv:0803.2739, 2008).", "A measured gap includes the effects of vibrations and of spin–orbit coupling, which usually narrow it, and an optical one is lower again by the exciton's binding. Where the gap is indirect, a value that isn't said to be direct or indirect may be the lowest direct gap.", "A measured optical gap includes the effect of vibrations, which usually narrow it, by as much as 1 eV in the widest gaps. The exciton's binding lowers it too, and only some calculations include that. It can lie above a calculated one where the gap is indirect or forbidden, or where it is read from a Tauc plot, which depends on the kind of transition that is assumed.", "Measured: band gap 0.75 eV (monoclinic, antiferromagnetic insulator, single crystal, optical conductivity).", "Measured: optical gap 0.66 eV (monoclinic, low-temperature insulating phase).", "Measured: ordered moment 1.2 μB (monoclinic, for V, antiferromagnetic phase).", "Measured: ordered moment 1.2 μB (for V, neutron diffraction)."], "ground_state": {"method": "r²SCAN+U", "program": "dft", "energy_above_hull_meV_per_atom": 0, "band_gap_eV": 0.77, "magnetic_order": "antiferromagnetic", "kind_of_order_is_decided_in_this_method": false}, "notes_on_the_results": {"notes": ["The remaining notes are on the crystal's structure and ground state.", "The crystal's relaxation began in space group R-3c with 10 atoms in the primitive cell, and didn't keep that symmetry.", "The magnetic order is undecided, since the states that were compared may fill their orbitals differently.", "Against the structure on which the magnetic orders were first compared, the lowest one's relaxation strains the crystal by up to 2.5% and shifts atoms by up to 0.07 Å."]}, "run_times": {"this_property": ["HSE06 single point with band energies (20 atoms, 32 k-points, bands at 6 k-points, spin-polarised): 3.0 min on 16 vCPUs (AMD EPYC)."]}}